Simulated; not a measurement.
{"formula": "C12H14N4S2", "space_group": "P-1", "property": "band gap under pressure", "method": {"name": "r²SCAN+rVV10, from cells of slightly less and more volume with the shape and atoms relaxed, at 0 K", "program": "dft", "known_error": "In our tests of r²SCAN on nine mostly stiff crystals without moments, the gap's dE/d ln V was on average 1.0 eV from the measured one and its dE/dP 7 meV per GPa, though a soft crystal's error per GPa can be many times that."}, "notes": ["Its molecules, chains or layers are only weakly bound to one another, so the modulus, and any slope per GPa, is rough.", "The remaining notes are on the crystal's structure and ground state.", "In a crystal of molecules, the gap in r²SCAN+rVV10 was typically 35 to 45% narrower than by G₀W₀ in our tests."], "values": {"gap_slope_with_pressure_meV_per_GPa": null, "gap_slope_with_log_volume_eV": null, "least_direct_gap_slope_with_log_volume_eV": 1.27, "hydrostatic_bulk_modulus_GPa": 11.0}, "structure": {"cell": {"a": 5.301, "b": 7.508, "c": 8.177, "alpha": 85.84, "beta": 85.04, "gamma": 78.4}, "sites": [["C", "2i", 0.011, 0.2853, 0.1635], ["C", "2i", 0.014, 0.7763, 0.1501], ["C", "2i", 0.202, 0.1499, 0.934], ["C", "2i", 0.2191, 0.6705, 0.062], ["C", "2i", 0.3299, 0.2396, 0.4231], ["C", "2i", 0.3662, 0.0371, 0.4703], ["H", "2i", 0.0248, 0.7991, 0.2781], ["H", "2i", 0.2189, 0.0103, 0.566], ["H", "2i", 0.3692, 0.0618, 0.8759], ["H", "2i", 0.3377, 0.965, 0.3638], ["H", "2i", 0.3586, 0.3159, 0.5267], ["H", "2i", 0.3964, 0.607, 0.1181], ["H", "2i", 0.4647, 0.2682, 0.3204], ["N", "2i", 0.2092, 0.639, 0.9049], ["N", "2i", 0.2174, 0.18, 0.0919], ["S", "2i", 0.0077, 0.3423, 0.368]], "relaxed_in": "r²SCAN+rVV10", "starting_structure": "a measured one from the Crystallography Open Database"}, "ground_state": {"method": "r²SCAN+rVV10", "program": "dft", "energy_above_hull_meV_per_atom": 216, "band_gap_eV": 2.96, "magnetic_order": "none"}, "notes_on_the_results": {"notes": ["With 2% less and more volume (steps of 0.02 in ln V), and the shape and atoms relaxed, the pressure changes by +0.24 and −0.20 GPa, which is a bulk modulus of 11.0 GPa. Each 1% of volume changes a by 0.37%, b by 0.46% and c by 0.29%, and the angles too.", "The r²SCAN+rVV10 gap changes by −42 meV when squeezed and by +29 meV when stretched. Those make no single slope, as the bottom of the conduction bands moves to another k-point when stretched. The squeezed side alone gives a dE/d ln V of 2.08 eV and the stretched side 1.45, and neither counts as a result.", "The least direct gap changes by −26 meV when squeezed and by +25 meV when stretched, so its dE/d ln V is 1.27 eV and its dE/dP is −115.4 meV per GPa.", "The remaining notes are on the crystal's structure and ground state.", "Its volume ends 7% smaller than in the measured structure from which it began. The calculation leaves out thermal and zero-point expansion."]}, "run_times": {"this_property": ["r²SCAN+rVV10 relaxation in a fixed cell, 11 runs (32 atoms, 126 k-points): from 23 s (1 step) to 86 s (7 steps) on 16 vCPUs (Intel Xeon), summing to 8.9 min.", "r²SCAN+rVV10 single point with band energies, 3 runs (32 atoms, 36 k-points): from 9 s (bands at 39 k-points) to 11 s (bands at 38 k-points) on 16 vCPUs (Intel Xeon), summing to 30 s.", "Together these used 2.5 vCPU-hours."]}}